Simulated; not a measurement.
{"formula": "Rh4Cu3", "space_group": "I4/mmm", "property": "plasma frequency and Fermi velocity", "method": {"name": "r²SCAN", "program": "The DFT code and BoltzTraP2 26.3.1", "known_error": "In our tests on 28 metals, its plasma frequencies missed the measured ones by 13% in the median and were mostly too high, most of all in the magnets Fe and FeSn, at 1.7 and 2.6 times the measured."}, "notes": ["BoltzTraP2 interpolated the bands from 3653 irreducible k-points. The sums over the Fermi surface are at 300 K, without spin–orbit coupling. The plasma frequency is Drude's, unscreened. All electrons are taken to have one mean free path λ, which isn't calculated. Correlations that make electrons heavier are left out.", "These are the figures of the magnetic order that is given, and can change much with that order."], "caution": "The crystal's structure or ground state is in some doubt; see the notes after the results.", "structure": {"cell": {"a": 2.687, "c": 25.002}, "sites": [["Rh", "4e", 0, 0, 0.1458], ["Rh", "4e", 0, 0, 0.4271], ["Cu", "2a", 0, 0, 0], ["Cu", "4e", 0, 0, 0.282]], "relaxed_in": "r²SCAN", "starting_structure": "a calculated one from the Alexandria database"}, "values": {"plasma_frequency_eV": 4.99, "rms_fermi_velocity_1e5_m_per_s": 3.41, "resistivity_times_mean_free_path_1e-16_ohm_m2": 7.79, "lowest_plasma_frequency_eV": 4.45, "highest_plasma_frequency_eV": 5.23, "resistivity_times_mean_free_path_along_best_axis_1e-16_ohm_m2": 6.9, "resistivity_times_mean_free_path_along_worst_axis_1e-16_ohm_m2": 10.5, "spin_polarisation_of_current_percent": -1}, "ground_state": {"method": "r²SCAN", "program": "dft", "energy_above_hull_meV_per_atom": 51, "magnetic_order": "ferromagnetic", "kind_of_order_is_decided_in_this_method": false}, "notes_on_the_results": {"notes": ["The plasma frequency is 5.23 eV in the ab plane and 4.45 along c, with a root mean square of 4.99.", "The resistivity times λ is 6.90 × 10⁻¹⁶ Ω m² in the ab plane and 10.5 along c, with a harmonic mean of 7.79.", "The mean plasma frequency is 3.51 eV for the majority spin and 3.54 eV for the minority spin, which add in squares. In these sums the two spins have 0.57 and 0.48 states per eV and atom, with root-mean-square velocities of 3.26 and 3.58 × 10⁵ m/s. With one relaxation time, the current's spin polarisation is 1%, in favour of the minority spin.", "The remaining notes are on the crystal's structure and ground state.", "The magnetic order is undecided, since the lowest states are too close to rank with confidence. DFT often gives a metal weak moments that the real one lacks, so this one's may not be real."]}, "run_times": {"this_property": ["r²SCAN single point with band energies, 18 runs (7 atoms, 968 k-points, spin-polarised): from 13 s (bands at 92 k-points) to 28 s (bands at 473 k-points) on 16 vCPUs (AMD EPYC), summing to 6.6 min.", "BoltzTraP2, band interpolation and Boltzmann transport, 4 runs (7 atoms, 30 bands): from 15 s (92 irreducible k-points) to 32 s (1,419 irreducible k-points) on 4 vCPUs (Intel Xeon), summing to 83 s.", "BoltzTraP2, band interpolation and Boltzmann transport (7 atoms, 30 bands, 3,653 irreducible k-points): 2.5 min on 32 vCPUs (AMD EPYC).", "Together these used 3.2 vCPU-hours."]}}